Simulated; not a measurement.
{"formula": "Sr2Ir4Ge3As", "space_group": "P-4m2", "property": "Mössbauer parameters", "of": {"nucleus": "193Ir"}, "method": {"name": "r²SCAN", "program": "dft", "known_error": "These runs use's own PAW data, which differ from the ground state's."}, "notes": ["Spin–orbit coupling is left out, which can move the gradients at and beside Ir. In our tests it moved some heavy elements' by next to nothing, and Bi's in Bi₂Se₃ by over half.", "Where the asymmetry is near 1, the signs and Vzz's axis say little."], "values": {"sites": {"Ir1": {"isomer_shift_mm_per_s": -0.52, "quadrupole_splitting_mm_per_s": 1.65, "Vzz_1e21_V_per_m2": 10.7, "asymmetry": 0, "Vzz_axis": "along c"}, "Ir2": {"isomer_shift_mm_per_s": -0.52, "quadrupole_splitting_mm_per_s": 1.73, "Vzz_1e21_V_per_m2": 11.2, "asymmetry": 0, "Vzz_axis": "along c"}, "Ir3": {"isomer_shift_mm_per_s": 0.57, "quadrupole_splitting_mm_per_s": 2.17, "Vzz_1e21_V_per_m2": 12.6, "asymmetry": 0.88, "Vzz_axis": "at right angles to c"}}, "mean_isomer_shift_mm_per_s": 0.03}, "structure": {"cell": {"a": 4.326, "c": 10.052}, "sites": [["Sr", "2g", 0, 0.5, 0.253], ["Ir", "1a", 0, 0, 0], ["Ir", "1b", 0.5, 0.5, 0], ["Ir", "2g", 0, 0.5, 0.6213], ["Ge", "1c", 0.5, 0.5, 0.5], ["Ge", "2g", 0, 0.5, 0.8725], ["As", "1d", 0, 0, 0.5]], "relaxed_in": "r²SCAN", "starting_structure": "a calculated one from the Alexandria database"}, "ground_state": {"method": "r²SCAN", "program": "dft", "energy_above_hull_meV_per_atom": 57, "magnetic_order": "none"}, "notes_on_the_results": {"notes": ["The parameters are for atoms at rest. Velocities are for the γ ray of 73 keV. The splitting has the sign of eQVzz, for the ground level's tabulated quadrupole moment Q of +751 mb (Stone, IAEA, INDC(NDS)-0833, 2021). A site's number counts its element's sites in the structure's order.", "By Löwdin's projections in the DFT code, Ir1's d orbitals hold 8.11 electrons, and dxy + dx²−y² − (dxz + dyz)/2 − dz² is −0.29, with z along the axis of Vzz; Ir2's d orbitals hold 8.11 electrons, and dxy + dx²−y² − (dxz + dyz)/2 − dz² is −0.28, with z along the axis of Vzz; Ir3's d orbitals hold 8.13 electrons, and dxy + dx²−y² − (dxz + dyz)/2 − dz² is +0.05, with z along the axis of Vzz. These counts move charge from anions to cations, so they compare only between sites with like neighbours, and to about 0.03 electron. A positive imbalance makes Vzz more positive, but uneven p orbitals, which aren't counted, often outweigh it.", "The isomer shift is against Ir metal, from the density at the nucleus by a straight line that is fitted to the measured shifts of 7 sites. So few sites make the known error itself unsure, and five of them are complex ions, which we calculated in salts of our own choice."]}, "run_times": {"this_property": ["r²SCAN single point with electric field gradients (10 atoms, 2,048 k-points): 2.4 min on 4 vCPUs (Intel Xeon).", "r²SCAN single point with electric field gradients on a coarser k-mesh as a check (10 atoms, 968 k-points): 1.7 min on 4 vCPUs (Intel Xeon).", "r²SCAN single point (10 atoms, 486 k-points): 47 s on 4 vCPUs (AMD EPYC).", "Together these used 20 vCPU-minutes."]}}